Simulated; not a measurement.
{"material": "amorphous Si₁O₁.₄₅N₀.₃₆ on InGaSb₂", "family": "amorphous insulators on silicon, germanium and other cubic channels", "design": {"channel": "InGaSb2", "host": "Si", "guest": "Si", "share": 0.1, "nitrogen": 0.2}, "what": "one periodic stack of amorphous Si₁O₁.₄₅N₀.₃₆ and InGaSb₂(001), with two interfaces", "formula": "Ga24In24N28O108Sb40Si69", "method": "A stack is periodic, with two abrupt interfaces on InGaSb₂(001), and has no native oxide, interlayer, hydrogen or fixed charge. Both of the channel's faces end in Ga and In. The insulator has just enough extra anions to take the electrons of the faces' cut bonds. The channel is an unstrained, ordered cell of eight atoms, and not a random alloy. The insulator was melted and quenched between the faces by the learned potential PET-MAD, with every mass set to 25 u, under restraints that keep the channel whole, its back bonds free of anions, the anions apart and the film unpolarised. Then r²SCAN relaxed it for up to about eight steps at one k-point, with the channel's inner planes held, and lined up the two sides by the potentials at their atoms. The insulator's edges are medians over 6 cells of the glass alone, which PET-MAD quenched and r²SCAN relaxed. They are from PBE0 with 1/ε∞ of exact exchange, in one snapshot of PET-MAD's zero-point and 300 K vibrations. The channel's edges are HSE06's at r²SCAN's lattice, with the valence edge raised as spin–orbit coupling raises r²SCAN's. The code is our DFT code, but for the channel's lattice and spin–orbit shift and the glass's ε∞, which are VASP's.", "check_against_measurements": {"summary": "This method failed its check, against internal photoemission from one group on 12 channels and photoemission from seven groups on silicon. Between channels, a change in the insulator's conduction edge over the channel's valence edge was 0.68 eV off (root mean square), where 0.5 was allowed and predicting no change gives 0.70. A change of insulator was 0.69 eV off for electrons, against 0.64, and 0.87 for holes, against 0.92. Without silica, both were about twice as far off as predicting no change. Against internal photoemission, the conduction edges of insulators other than silica lay 0.5 eV too low on silicon, on average, and 0.5 eV too high on germanium. Barriers for holes were 0.7 eV too high on average, and Al₂O₃'s and HfO₂'s on silicon 0.9 to 2.3 eV too high. Nine of the alloy channels weren't compared, SiGe among them. The channel's gap, which the barrier for electrons subtracts, is unchecked, as are the density, the permittivity and the bonds.", "properties": {}}, "caveats": ["The potential feels no long-range field, and it sets where the ions near the interface end up, and so the interface's dipole. Melting eight pairs again in r²SCAN moved their mean barriers by up to 0.7 eV, and the standard errors leave that out.", "A stack has a gap if r²SCAN gives it over 0.3 eV at its one k-point. The others are averaged in, and the mean is unsound if they are the majority.", "By our own rule, a cell is partly crystallised if its cations' strongest Bragg peak is over half a perfect crystal's. Glassy ones have 0.15 to 0.4 of it, and some lie between.", "The hybrid's gaps of these glasses can miss those of real films by about 2 eV either way. Silica's is 9.9 eV against a measured 8.9 (Afanas'ev and Stesmans, 2000)."], "caution": "Some of these results are doubtful; see the notes after them.", "this_stack": {"electron_barrier_ev": 4.324, "hole_barrier_ev": 2.943, "r2scan_gap_at_one_k_point_ev": 0.028}, "mean_of_all_stacks": {"electron_barrier_ev": 3.943, "hole_barrier_ev": 3.332, "percent_with_a_gap": 50.0}, "partly_crystallised": false, "strongest_bragg_peak_of_the_cations": 0.15, "mean_atom_of_the_channel_faces": {"bonds_to_insulator_anions": 1.875, "bonds_to_insulator_cations": 0.188, "bonds_along_the_face": 0.125, "share_with_under_four_bonds": 0.062}, "largest_force_left_ev_angstrom": 0.159, "quench_ps": 13.8, "structure_from_learned_potential": {"lattice_angstrom": [[12.697, 0.0, 0.0], [0.0, 12.697, 0.0], [0.0, 0.0, 35.219]], "sites_fractional": [["Ga", 0.0217, 0.9974, 0.4347], ["In", 0.2352, 0.2669, 0.4463], ["Ga", 0.9882, 0.5691, 0.4551], ["In", 0.2533, 0.7043, 0.4573], ["Ga", 0.4984, 0.0034, 0.4494], ["In", 0.7027, 0.1734, 0.466], ["Ga", 0.482, 0.4351, 0.452], ["In", 0.7832, 0.8425, 0.4448], ["Sb", 0.1015, 0.4065, 0.4084], ["Sb", 0.3683, 0.1236, 0.4076], ["Sb", 0.1354, 0.8476, 0.404], ["Sb", 0.4036, 0.6075, 0.4096], ["Sb", 0.6251, 0.3386, 0.4113], ["Sb", 0.8932, 0.1435, 0.4045], ["Sb", 0.6194, 0.9046, 0.3964], ["Sb", 0.8665, 0.6582, 0.406], ["Ga", 0.0069, 0.265, 0.3606], ["In", 0.2467, 0.994, 0.3602], ["Ga", 0.0023, 0.7503, 0.3588], ["In", 0.2526, 0.5032, 0.3619], ["Ga", 0.4942, 0.2399, 0.3617], ["In", 0.77, 0.0207, 0.3571], ["Ga", 0.5059, 0.7542, 0.3616], ["In", 0.7473, 0.4971, 0.3641], ["Sb", 0.1164, 0.125, 0.3155], ["Sb", 0.3836, 0.375, 0.3155], ["Sb", 0.1164, 0.625, 0.3155], ["Sb", 0.3836, 0.875, 0.3155], ["Sb", 0.6164, 0.125, 0.3155], ["Sb", 0.8836, 0.375, 0.3155], ["Sb", 0.6164, 0.625, 0.3155], ["Sb", 0.8836, 0.875, 0.3155], ["Ga", 0.0, 0.0, 0.2704], ["In", 0.25, 0.25, 0.2704], ["Ga", 0.0, 0.5, 0.2704], ["In", 0.25, 0.75, 0.2704], ["Ga", 0.5, 0.0, 0.2704], ["In", 0.75, 0.25, 0.2704], ["Ga", 0.5, 0.5, 0.2704], ["In", 0.75, 0.75, 0.2704], ["Sb", 0.1164, 0.375, 0.2253], ["Sb", 0.3836, 0.125, 0.2253], ["Sb", 0.1164, 0.875, 0.2253], ["Sb", 0.3836, 0.625, 0.2253], ["Sb", 0.6164, 0.375, 0.2253], ["Sb", 0.8836, 0.125, 0.2253], ["Sb", 0.6164, 0.875, 0.2253], ["Sb", 0.8836, 0.625, 0.2253], ["Ga", 0.0, 0.25, 0.1803], ["In", 0.25, 0.0, 0.1803], ["Ga", 0.0, 0.75, 0.1803], ["In", 0.25, 0.5, 0.1803], ["Ga", 0.5, 0.25, 0.1803], ["In", 0.75, 0.0, 0.1803], ["Ga", 0.5, 0.75, 0.1803], ["In", 0.75, 0.5, 0.1803], ["Sb", 0.1164, 0.125, 0.1352], ["Sb", 0.3836, 0.375, 0.1352], ["Sb", 0.1164, 0.625, 0.1352], ["Sb", 0.3836, 0.875, 0.1352], ["Sb", 0.6164, 0.125, 0.1352], ["Sb", 0.8836, 0.375, 0.1352], ["Sb", 0.6164, 0.625, 0.1352], ["Sb", 0.8836, 0.875, 0.1352], ["Ga", 0.9975, 0.0011, 0.0926], ["In", 0.2646, 0.2371, 0.0894], ["Ga", 0.9887, 0.5081, 0.0931], ["In", 0.2507, 0.7509, 0.0925], ["Ga", 0.4974, 0.0037, 0.0892], ["In", 0.7465, 0.2545, 0.0925], ["Ga", 0.5002, 0.5027, 0.0883], ["In", 0.7475, 0.751, 0.0849], ["Sb", 0.1162, 0.3789, 0.0568], ["Sb", 0.408, 0.1356, 0.0414], ["Sb", 0.125, 0.8868, 0.0512], ["Sb", 0.3868, 0.6417, 0.0458], ["Sb", 0.6366, 0.3883, 0.0459], ["Sb", 0.8711, 0.1203, 0.0502], ["Sb", 0.6034, 0.8828, 0.0405], ["Sb", 0.8802, 0.6126, 0.0429], ["Ga", 0.027, 0.2235, 0.0216], ["In", 0.2927, 0.9716, 0.0088], ["Ga", 0.0239, 0.7384, 0.0143], ["In", 0.2271, 0.5204, 0.0134], ["Ga", 0.5722, 0.2744, 0.9878], ["In", 0.7245, 0.0285, 0.9981], ["Ga", 0.4249, 0.8123, 0.9986], ["In", 0.7604, 0.4794, 0.9837], ["Si", 0.3014, 0.4999, 0.9323], ["Si", 0.9841, 0.4542, 0.9303], ["Si", 0.3439, 0.2684, 0.6545], ["Si", 0.9718, 0.6168, 0.5779], ["Si", 0.3449, 0.3303, 0.9544], ["N", 0.4066, 0.1942, 0.6204], ["Si", 0.613, 0.965, 0.6798], ["N", 0.622, 0.2545, 0.8942], ["O", 0.8583, 0.3968, 0.5524], ["O", 0.2455, 0.1952, 0.5749], ["Si", 0.1169, 0.7552, 0.8053], ["O", 0.6735, 0.1669, 0.9663], ["Si", 0.816, 0.7337, 0.8915], ["O", 0.2629, 0.8875, 0.8981], ["O", 0.6403, 0.5331, 0.677], ["Si", 0.954, 0.4452, 0.5284], ["O", 0.4451, 0.6182, 0.5276], ["Si", 0.5851, 0.8627, 0.5057], ["O", 0.4182, 0.0926, 0.5498], ["O", 0.1974, 0.5679, 0.9266], ["Si", 0.098, 0.138, 0.8797], ["Si", 0.1144, 0.7188, 0.5189], ["Si", 0.5158, 0.4516, 0.8488], ["O", 0.6456, 0.8307, 0.6688], ["Si", 0.8917, 0.4275, 0.7856], ["O", 0.5124, 0.7051, 0.8798], ["Si", 0.417, 0.173, 0.7322], ["N", 0.9502, 0.9863, 0.6498], ["Si", 0.7598, 0.784, 0.6461], ["Si", 0.996, 0.3152, 0.8512], ["Si", 0.1325, 0.3033, 0.7057], ["Si", 0.8912, 0.0523, 0.4998], ["Si", 0.8144, 0.3649, 0.5936], ["Si", 0.5803, 0.1241, 0.7969], ["O", 0.1019, 0.1113, 0.618], ["O", 0.2989, 0.7048, 0.871], ["N", 0.5998, 0.3658, 0.7406], ["O", 0.8333, 0.0801, 0.8283], ["O", 0.3986, 0.0423, 0.9005], ["O", 0.8972, 0.6803, 0.8629], ["O", 0.8836, 0.1792, 0.688], ["O", 0.2809, 0.2342, 0.9749], ["Si", 0.2772, 0.0108, 0.9036], ["Si", 0.7267, 0.7955, 0.7834], ["O", 0.9772, 0.356, 0.8082], ["Si", 0.0871, 0.9669, 0.5176], ["Si", 0.5127, 0.8036, 0.9161], ["Si", 0.513, 0.0235, 0.8809], ["O", 0.9963, 0.5838, 0.933], ["O", 0.7721, 0.6517, 0.9234], ["O", 0.7114, 0.7716, 0.8691], ["Si", 0.6473, 0.3717, 0.7895], ["O", 0.8764, 0.5229, 0.8157], ["O", 0.5234, 0.6856, 0.708], ["Si", 0.033, 0.4687, 0.7142], ["N", 0.7576, 0.4739, 0.615], ["O", 0.126, 0.6518, 0.9878], ["Si", 0.5973, 0.7956, 0.8528], ["Si", 0.5459, 0.664, 0.55], ["O", 0.1585, 0.92, 0.6276], ["O", 0.6978, 0.893, 0.489], ["Si", 0.5221, 0.5769, 0.684], ["Si", 0.0751, 0.0098, 0.6451], ["O", 0.8453, 0.0571, 0.7509], ["O", 0.1517, 0.4197, 0.7258], ["Si", 0.209, 0.1237, 0.7046], ["O", 0.8461, 0.6249, 0.5683], ["Si", 0.557, 0.239, 0.8516], ["O", 0.6532, 0.3789, 0.9558], ["O", 0.4098, 0.2959, 0.5488], ["N", 0.2315, 0.24, 0.6777], ["O", 0.9623, 0.986, 0.5298], ["Si", 0.8756, 0.8582, 0.9583], ["N", 0.0113, 0.3509, 0.6885], ["Si", 0.3235, 0.5942, 0.5397], ["Si", 0.5724, 0.3584, 0.9205], ["Si", 0.1689, 0.6442, 0.6876], ["O", 0.8932, 0.313, 0.6252], ["O", 0.2073, 0.0715, 0.8731], ["O", 0.6162, 0.7816, 0.9408], ["Si", 0.4, 0.6304, 0.8759], ["O", 0.4994, 0.7192, 0.5881], ["O", 0.5569, 0.94, 0.5413], ["Si", 0.1365, 0.1291, 0.575], ["O", 0.8652, 0.834, 0.9129], ["Si", 0.3979, 0.3842, 0.5162], ["O", 0.8661, 0.7481, 0.6692], ["O", 0.0133, 0.6824, 0.8027], ["N", 0.5299, 0.8892, 0.8778], ["O", 0.337, 0.8616, 0.7509], ["O", 0.9816, 0.6299, 0.6232], ["O", 0.6637, 0.6121, 0.985], ["O", 0.8731, 0.4233, 0.9478], ["O", 0.1281, 0.8069, 0.8469], ["Si", 0.7238, 0.3247, 0.728], ["Si", 0.7393, 0.5912, 0.5908], ["Si", 0.3776, 0.9367, 0.7154], ["N", 0.3341, 0.453, 0.9761], ["Si", 0.5151, 0.167, 0.6479], ["N", 0.4357, 0.597, 0.6467], ["Si", 0.6754, 0.1505, 0.9186], ["O", 0.9525, 0.4772, 0.749], ["O", 0.0747, 0.6708, 0.4772], ["Si", 0.897, 0.647, 0.8184], ["O", 0.1659, 0.2175, 0.4941], ["Si", 0.5372, 0.0639, 0.5358], ["O", 0.238, 0.5475, 0.6706], ["O", 0.1174, 0.8446, 0.5143], ["Si", 0.2035, 0.7851, 0.8829], ["O", 0.6657, 0.0367, 0.7866], ["Si", 0.3536, 0.5004, 0.664], ["O", 0.9869, 0.8136, 0.9727], ["Si", 0.0498, 0.2314, 0.5101], ["O", 0.2354, 0.7047, 0.7957], ["O", 0.9572, 0.1616, 0.4892], ["O", 0.04, 0.7038, 0.5556], ["O", 0.1557, 0.0218, 0.5508], ["Si", 0.2418, 0.7768, 0.7567], ["O", 0.4865, 0.879, 0.4759], ["O", 0.786, 0.1144, 0.9016], ["N", 0.7803, 0.3645, 0.6863], ["O", 0.8507, 0.9779, 0.9684], ["N", 0.5155, 0.9126, 0.7109], ["O", 0.1117, 0.1347, 0.9959], ["O", 0.5988, 0.7447, 0.5212], ["Si", 0.1858, 0.1579, 0.9596], ["O", 0.7847, 0.785, 0.9804], ["N", 0.5267, 0.1055, 0.8428], ["N", 0.2729, 0.3757, 0.914], ["O", 0.7174, 0.6831, 0.6227], ["N", 0.2412, 0.6762, 0.517], ["O", 0.3069, 0.8943, 0.6805], ["O", 0.6098, 0.7961, 0.8083], ["N", 0.4728, 0.301, 0.9478], ["O", 0.3941, 0.5763, 0.917], ["O", 0.8008, 0.8942, 0.7974], ["Si", 0.8266, 0.9977, 0.6397], ["O", 0.4991, 0.119, 0.7608], ["O", 0.0202, 0.3551, 0.5073], ["O", 0.7793, 0.8871, 0.6213], ["O", 0.6381, 0.5829, 0.5632], ["O", 0.5547, 0.0967, 0.4899], ["Si", 0.3707, 0.1931, 0.5725], ["N", 0.7773, 0.3697, 0.7706], ["O", 0.6118, 0.1252, 0.5651], ["O", 0.5954, 0.0512, 0.9148], ["O", 0.4222, 0.5424, 0.8448], ["N", 0.0354, 0.3976, 0.8885], ["Si", 0.7924, 0.0198, 0.7912], ["O", 0.9145, 0.5223, 0.4953], ["N", 0.6074, 0.4671, 0.8169], ["O", 0.5565, 0.4607, 0.8941], ["O", 0.1268, 0.7484, 0.917], ["O", 0.0202, 0.5072, 0.5616], ["Si", 0.9374, 0.6392, 0.6665], ["O", 0.3318, 0.7876, 0.6214], ["O", 0.0969, 0.2353, 0.8487], ["O", 0.3924, 0.2937, 0.7478], ["N", 0.441, 0.475, 0.7014], ["O", 0.7127, 0.196, 0.726], ["N", 0.3314, 0.0726, 0.7202], ["O", 0.7825, 0.0873, 0.6095], ["O", 0.3171, 0.6098, 0.5855], ["O", 0.4652, 0.3297, 0.8517], ["O", 0.4181, 0.8038, 0.9452], ["O", 0.5338, 0.0418, 0.6554], ["N", 0.4609, 0.2388, 0.6876], ["Si", 0.1058, 0.644, 0.9414], ["Si", 0.8954, 0.2987, 0.6714], ["O", 0.7994, 0.6975, 0.7965], ["O", 0.3416, 0.3902, 0.6413], ["N", 0.7383, 0.0183, 0.6814], ["O", 0.3628, 0.3483, 0.4723], ["N", 0.0433, 0.5962, 0.6947], ["O", 0.8505, 0.552, 0.6776], ["Si", 0.4801, 0.3587, 0.721], ["O", 0.2355, 0.6912, 0.723], ["O", 0.3101, 0.4692, 0.5302], ["O", 0.0846, 0.4007, 0.9551], ["Si", 0.3961, 0.6817, 0.6114], ["O", 0.8912, 0.9689, 0.4621], ["Si", 0.8793, 0.1243, 0.8692], ["O", 0.1363, 0.0359, 0.686], ["Si", 0.752, 0.481, 0.6639], ["Si", 0.1394, 0.3447, 0.9158], ["Si", 0.7059, 0.7037, 0.9587], ["O", 0.7348, 0.2758, 0.5794], ["O", 0.8895, 0.2534, 0.8634], ["Si", 0.2387, 0.839, 0.6468], ["N", 0.6211, 0.2476, 0.8087], ["N", 0.9904, 0.0677, 0.8826], ["O", 0.1083, 0.015, 0.4758], ["Si", 0.7975, 0.1077, 0.712], ["O", 0.1279, 0.8343, 0.7679], ["O", 0.2399, 0.0416, 0.9484], ["Si", 0.693, 0.168, 0.5965], ["N", 0.1301, 0.2107, 0.9212], ["O", 0.0466, 0.1997, 0.5548], ["Si", 0.589, 0.794, 0.7144], ["O", 0.7753, 0.0944, 0.5089], ["N", 0.6937, 0.7914, 0.7392], ["O", 0.6258, 0.2104, 0.6335], ["O", 0.1612, 0.7429, 0.6593], ["O", 0.136, 0.1979, 0.7334], ["O", 0.5115, 0.4318, 0.5033]]}, "structure_after_r2scan": {"lattice_angstrom": [[12.697, 0.0, 0.0], [0.0, 12.697, 0.0], [0.0, 0.0, 35.219]], "sites_fractional": [["Ga", 0.0154, 0.9902, 0.4335], ["In", 0.2322, 0.2619, 0.446], ["Ga", 0.9778, 0.5625, 0.455], ["In", 0.2497, 0.7044, 0.4571], ["Ga", 0.4928, 0.9937, 0.4481], ["In", 0.6965, 0.1608, 0.4654], ["Ga", 0.4825, 0.4309, 0.4516], ["In", 0.7775, 0.8347, 0.4449], ["Sb", 0.1005, 0.4048, 0.4091], ["Sb", 0.3649, 0.119, 0.4074], ["Sb", 0.1303, 0.8407, 0.4036], ["Sb", 0.4035, 0.6072, 0.4112], ["Sb", 0.6227, 0.3314, 0.4113], ["Sb", 0.892, 0.1425, 0.4051], ["Sb", 0.618, 0.9029, 0.3955], ["Sb", 0.8598, 0.6523, 0.4051], ["Ga", 0.0076, 0.2657, 0.3609], ["In", 0.243, 0.9894, 0.3604], ["Ga", 0.9961, 0.7443, 0.3585], ["In", 0.2528, 0.5035, 0.3629], ["Ga", 0.4911, 0.2369, 0.3616], ["In", 0.7697, 0.0207, 0.3569], ["Ga", 0.5028, 0.7505, 0.3617], ["In", 0.7425, 0.4912, 0.3642], ["Sb", 0.1164, 0.125, 0.3155], ["Sb", 0.3836, 0.375, 0.3155], ["Sb", 0.1164, 0.625, 0.3155], ["Sb", 0.3836, 0.875, 0.3155], ["Sb", 0.6164, 0.125, 0.3155], ["Sb", 0.8836, 0.375, 0.3155], ["Sb", 0.6164, 0.625, 0.3155], ["Sb", 0.8836, 0.875, 0.3155], ["Ga", 0.0, 0.0, 0.2704], ["In", 0.25, 0.25, 0.2704], ["Ga", 0.0, 0.5, 0.2704], ["In", 0.25, 0.75, 0.2704], ["Ga", 0.5, 0.0, 0.2704], ["In", 0.75, 0.25, 0.2704], ["Ga", 0.5, 0.5, 0.2704], ["In", 0.75, 0.75, 0.2704], ["Sb", 0.1164, 0.375, 0.2253], ["Sb", 0.3836, 0.125, 0.2253], ["Sb", 0.1164, 0.875, 0.2253], ["Sb", 0.3836, 0.625, 0.2253], ["Sb", 0.6164, 0.375, 0.2253], ["Sb", 0.8836, 0.125, 0.2253], ["Sb", 0.6164, 0.875, 0.2253], ["Sb", 0.8836, 0.625, 0.2253], ["Ga", 0.0, 0.25, 0.1803], ["In", 0.25, 0.0, 0.1803], ["Ga", 0.0, 0.75, 0.1803], ["In", 0.25, 0.5, 0.1803], ["Ga", 0.5, 0.25, 0.1803], ["In", 0.75, 0.0, 0.1803], ["Ga", 0.5, 0.75, 0.1803], ["In", 0.75, 0.5, 0.1803], ["Sb", 0.1164, 0.125, 0.1352], ["Sb", 0.3836, 0.375, 0.1352], ["Sb", 0.1164, 0.625, 0.1352], ["Sb", 0.3836, 0.875, 0.1352], ["Sb", 0.6164, 0.125, 0.1352], ["Sb", 0.8836, 0.375, 0.1352], ["Sb", 0.6164, 0.625, 0.1352], ["Sb", 0.8836, 0.875, 0.1352], ["Ga", 0.9965, 0.0014, 0.0916], ["In", 0.2619, 0.2394, 0.089], ["Ga", 0.9885, 0.5073, 0.0921], ["In", 0.2507, 0.7515, 0.0916], ["Ga", 0.4977, 0.0028, 0.0886], ["In", 0.7459, 0.2548, 0.0918], ["Ga", 0.5, 0.5018, 0.0879], ["In", 0.7478, 0.7495, 0.0842], ["Sb", 0.1139, 0.3786, 0.0538], ["Sb", 0.4041, 0.1344, 0.0402], ["Sb", 0.1187, 0.882, 0.049], ["Sb", 0.3877, 0.6402, 0.044], ["Sb", 0.6286, 0.3812, 0.0438], ["Sb", 0.8684, 0.1194, 0.0483], ["Sb", 0.6009, 0.8789, 0.0388], ["Sb", 0.8753, 0.6067, 0.0405], ["Ga", 0.0196, 0.2272, 0.0174], ["In", 0.2888, 0.9658, 0.0088], ["Ga", 0.0189, 0.7337, 0.011], ["In", 0.2273, 0.5215, 0.0115], ["Ga", 0.5623, 0.2664, 0.9851], ["In", 0.7246, 0.0248, 0.9966], ["Ga", 0.4204, 0.8086, 0.9965], ["In", 0.7472, 0.4714, 0.9807], ["Si", 0.2853, 0.4862, 0.9286], ["Si", 0.9701, 0.4387, 0.9285], ["Si", 0.3331, 0.248, 0.6519], ["Si", 0.9592, 0.6046, 0.5751], ["Si", 0.3317, 0.3189, 0.9518], ["N", 0.3991, 0.1768, 0.6174], ["Si", 0.6004, 0.9452, 0.677], ["N", 0.6063, 0.2427, 0.8914], ["O", 0.8573, 0.3749, 0.5504], ["O", 0.2379, 0.1901, 0.5733], ["Si", 0.1021, 0.7375, 0.8015], ["O", 0.6624, 0.1569, 0.9634], ["Si", 0.8021, 0.7165, 0.8889], ["O", 0.2473, 0.8713, 0.8961], ["O", 0.6263, 0.511, 0.6729], ["Si", 0.9472, 0.4309, 0.5257], ["O", 0.4314, 0.6095, 0.5244], ["Si", 0.5767, 0.85, 0.5045], ["O", 0.4039, 0.0794, 0.5456], ["O", 0.1805, 0.552, 0.9221], ["Si", 0.0826, 0.1238, 0.878], ["Si", 0.1017, 0.7098, 0.5179], ["Si", 0.5031, 0.4389, 0.8452], ["O", 0.6333, 0.8113, 0.6658], ["Si", 0.8778, 0.409, 0.7822], ["O", 0.4995, 0.693, 0.8778], ["Si", 0.4045, 0.1521, 0.7298], ["N", 0.9388, 0.9722, 0.6441], ["Si", 0.7482, 0.7652, 0.6438], ["Si", 0.98, 0.3005, 0.8491], ["Si", 0.1207, 0.2824, 0.7027], ["Si", 0.8874, 0.0425, 0.4992], ["Si", 0.8055, 0.346, 0.5906], ["Si", 0.5667, 0.1081, 0.7949], ["O", 0.0964, 0.0956, 0.6159], ["O", 0.2865, 0.6924, 0.8668], ["N", 0.5865, 0.3462, 0.7373], ["O", 0.8281, 0.0646, 0.8244], ["O", 0.3798, 0.0279, 0.8967], ["O", 0.8793, 0.6584, 0.8601], ["O", 0.871, 0.1581, 0.685], ["O", 0.2685, 0.2216, 0.9718], ["Si", 0.2597, 0.9946, 0.9017], ["Si", 0.7117, 0.7798, 0.7812], ["O", 0.9615, 0.3383, 0.8058], ["Si", 0.0848, 0.9562, 0.5165], ["Si", 0.5003, 0.7921, 0.914], ["Si", 0.4962, 0.0106, 0.8788], ["O", 0.9819, 0.5684, 0.9316], ["O", 0.7549, 0.6374, 0.9212], ["O", 0.6995, 0.7604, 0.8666], ["Si", 0.6338, 0.3548, 0.786], ["O", 0.8616, 0.5058, 0.8113], ["O", 0.5141, 0.6646, 0.7052], ["Si", 0.0214, 0.4471, 0.711], ["N", 0.7478, 0.4553, 0.6114], ["O", 0.1177, 0.6443, 0.9837], ["Si", 0.5847, 0.7829, 0.8508], ["Si", 0.534, 0.6492, 0.5477], ["O", 0.1455, 0.9008, 0.6245], ["O", 0.6911, 0.8809, 0.4893], ["Si", 0.5093, 0.5558, 0.6814], ["Si", 0.0652, 0.9927, 0.6417], ["O", 0.8311, 0.0374, 0.7479], ["O", 0.1403, 0.399, 0.7225], ["Si", 0.1965, 0.1032, 0.7021], ["O", 0.8337, 0.607, 0.5644], ["Si", 0.5416, 0.226, 0.8489], ["O", 0.6404, 0.3701, 0.9526], ["O", 0.4072, 0.2817, 0.5462], ["N", 0.2208, 0.219, 0.6751], ["O", 0.9596, 0.9742, 0.5283], ["Si", 0.8648, 0.8465, 0.9546], ["N", 0.9995, 0.3293, 0.6854], ["Si", 0.3115, 0.5786, 0.5371], ["Si", 0.559, 0.3478, 0.9177], ["Si", 0.1562, 0.623, 0.684], ["O", 0.8813, 0.2914, 0.6225], ["O", 0.1869, 0.0521, 0.871], ["O", 0.6042, 0.7721, 0.9389], ["Si", 0.3873, 0.6179, 0.8726], ["O", 0.4877, 0.7012, 0.5863], ["O", 0.5452, 0.9267, 0.5398], ["Si", 0.1308, 0.1211, 0.5735], ["O", 0.8582, 0.8138, 0.9098], ["Si", 0.3955, 0.3722, 0.5145], ["O", 0.8541, 0.7297, 0.6672], ["O", 0.9966, 0.6671, 0.7999], ["N", 0.5173, 0.877, 0.8756], ["O", 0.3244, 0.8376, 0.7478], ["O", 0.9661, 0.6107, 0.6207], ["O", 0.65, 0.6035, 0.9837], ["O", 0.8595, 0.4076, 0.9462], ["O", 0.1171, 0.7949, 0.8421], ["Si", 0.7104, 0.305, 0.7247], ["Si", 0.7279, 0.5733, 0.5878], ["Si", 0.3635, 0.9154, 0.7128], ["N", 0.3186, 0.4419, 0.9725], ["Si", 0.5061, 0.1484, 0.6454], ["N", 0.4223, 0.5771, 0.6442], ["Si", 0.6572, 0.1379, 0.9161], ["O", 0.9401, 0.4545, 0.7454], ["O", 0.051, 0.6733, 0.4767], ["Si", 0.8806, 0.6297, 0.8153], ["O", 0.1623, 0.204, 0.4924], ["Si", 0.5247, 0.0504, 0.5343], ["O", 0.224, 0.5265, 0.6662], ["O", 0.121, 0.835, 0.5158], ["Si", 0.1891, 0.7703, 0.8789], ["O", 0.654, 0.0217, 0.7856], ["Si", 0.3405, 0.48, 0.6612], ["O", 0.9777, 0.8107, 0.9705], ["Si", 0.0466, 0.2218, 0.5087], ["O", 0.2183, 0.6816, 0.792], ["O", 0.9541, 0.1507, 0.4884], ["O", 0.0254, 0.6967, 0.5546], ["O", 0.1532, 0.0162, 0.5484], ["Si", 0.2282, 0.7534, 0.7532], ["O", 0.4811, 0.8676, 0.4735], ["O", 0.7632, 0.0967, 0.8964], ["N", 0.7677, 0.344, 0.6829], ["O", 0.834, 0.9666, 0.9613], ["N", 0.5008, 0.8922, 0.707], ["O", 0.0977, 0.1283, 0.9937], ["O", 0.5878, 0.7312, 0.5194], ["Si", 0.173, 0.1452, 0.9575], ["O", 0.7762, 0.7726, 0.9774], ["N", 0.5119, 0.0918, 0.8405], ["N", 0.2587, 0.3608, 0.911], ["O", 0.7074, 0.6647, 0.6199], ["N", 0.2245, 0.6557, 0.514], ["O", 0.2913, 0.8749, 0.678], ["O", 0.5952, 0.7805, 0.8061], ["N", 0.4603, 0.2913, 0.9458], ["O", 0.3782, 0.5624, 0.9133], ["O", 0.7872, 0.8772, 0.7957], ["Si", 0.813, 0.9798, 0.6364], ["O", 0.4883, 0.0994, 0.7579], ["O", 0.0201, 0.3457, 0.5045], ["O", 0.769, 0.8674, 0.6185], ["O", 0.6263, 0.5672, 0.5601], ["O", 0.5493, 0.0843, 0.4888], ["Si", 0.363, 0.1806, 0.5699], ["N", 0.7635, 0.3514, 0.767], ["O", 0.5949, 0.1129, 0.5644], ["O", 0.5734, 0.0415, 0.9138], ["O", 0.4115, 0.5317, 0.841], ["N", 0.0206, 0.3818, 0.8863], ["Si", 0.7802, 0.0021, 0.7887], ["O", 0.9007, 0.5028, 0.492], ["N", 0.5946, 0.4519, 0.8128], ["O", 0.5438, 0.4485, 0.8903], ["O", 0.1088, 0.7313, 0.9115], ["O", 0.0125, 0.499, 0.5572], ["Si", 0.9239, 0.6196, 0.6642], ["O", 0.3189, 0.7689, 0.6188], ["O", 0.0777, 0.2167, 0.8459], ["O", 0.3785, 0.2727, 0.7449], ["N", 0.4278, 0.4538, 0.6985], ["O", 0.6987, 0.1764, 0.7224], ["N", 0.3188, 0.0519, 0.7177], ["O", 0.7684, 0.0684, 0.606], ["O", 0.3056, 0.5919, 0.5828], ["O", 0.451, 0.3179, 0.8479], ["O", 0.4061, 0.7942, 0.9434], ["O", 0.5244, 0.0227, 0.6516], ["N", 0.4491, 0.2175, 0.6851], ["Si", 0.0919, 0.63, 0.938], ["Si", 0.883, 0.2779, 0.6686], ["O", 0.7827, 0.6802, 0.7937], ["O", 0.3297, 0.3696, 0.6384], ["N", 0.7265, 0.9985, 0.6781], ["O", 0.3648, 0.3383, 0.4698], ["N", 0.0308, 0.5749, 0.6915], ["O", 0.8361, 0.5334, 0.6748], ["Si", 0.4664, 0.3378, 0.7185], ["O", 0.2248, 0.6686, 0.7191], ["O", 0.3033, 0.4535, 0.5273], ["O", 0.0701, 0.3838, 0.9529], ["Si", 0.3838, 0.6629, 0.6093], ["O", 0.8848, 0.9612, 0.4609], ["Si", 0.86, 0.1111, 0.8664], ["O", 0.1226, 0.0169, 0.6832], ["Si", 0.7394, 0.4608, 0.6606], ["Si", 0.1256, 0.3305, 0.9135], ["Si", 0.6931, 0.6935, 0.9568], ["O", 0.7244, 0.2585, 0.5757], ["O", 0.8727, 0.2394, 0.8616], ["Si", 0.2251, 0.8193, 0.6441], ["N", 0.6058, 0.2324, 0.8058], ["N", 0.9714, 0.0558, 0.8824], ["O", 0.1044, 0.0004, 0.4742], ["Si", 0.784, 0.0882, 0.709], ["O", 0.1144, 0.8125, 0.763], ["O", 0.2253, 0.0286, 0.9463], ["Si", 0.6813, 0.153, 0.5944], ["N", 0.1161, 0.196, 0.9186], ["O", 0.0409, 0.1922, 0.5535], ["Si", 0.5762, 0.7747, 0.7118], ["O", 0.7714, 0.0845, 0.5087], ["N", 0.6809, 0.7801, 0.7366], ["O", 0.6169, 0.1951, 0.6321], ["O", 0.1475, 0.7227, 0.6561], ["O", 0.1225, 0.1775, 0.7306], ["O", 0.5084, 0.4242, 0.5031]]}, "definitions": "The barrier for holes is the channel's valence edge less the insulator's, and that for electrons is the insulator's conduction edge less the channel's. By our own rule, the glass's valence edge passes over one filled level for every 20 anions, which in oxides usually puts it 0.2 to 0.7 eV under the highest, and with nitrogen can put it further. Its conduction edge passes over up to as many empty levels that are spread over fewer than ten atoms.", "notes_on_the_results": {"caveats": ["The channel has next to no gap in this calculation, and any that the real one has would lower the barrier for electrons."]}, "run_times": ["r²SCAN and HSE06 on the channel's crystal in our DFT code (8 atoms): 296 s on 16 vCPUs (Intel Xeon).", "melt, quench and vibrations of the glass with PET-MAD, 6 runs (121 atoms): 1,526 to 1,768 s each on 4 vCPUs (Intel Xeon).", "r²SCAN relaxation of the glass in our DFT code, 6 runs (121 atoms): 119 to 493 s each on 16 vCPUs (AMD EPYC, Intel Xeon).", "levels of the glass in our DFT code, once with HSE06 and twice with dielectric-dependent PBE0, 6 runs (121 atoms): 172 to 542 s each on 16 vCPUs (AMD EPYC, Intel Xeon).", "melt and quench of the insulator on the channel with PET-MAD, 10 runs (293 atoms): 607 to 1,391 s each on 16 vCPUs (AMD EPYC, Intel Xeon).", "r²SCAN relaxation of the stack in our DFT code, 10 runs (293 atoms): 270 to 1,238 s each on 16 vCPUs (AMD EPYC, Intel Xeon)."]}